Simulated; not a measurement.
{"formula": "TiAl3", "space_group": "I4/mmm", "property": "electron–phonon coupling and superconductivity", "method": {"name": "Harmonic phonons and their coupling to the electrons by linear response in r²SCAN, without spin–orbit coupling, and then the isotropic Eliashberg equations, with an assumed μ* of 0.13, the conventional value (arXiv:cond-mat/9604124), which we take at the phonons' root mean square energy", "program": "dft", "known_error": "In our tests on 39 superconductors it gave 0.3 to 5.5 times the measured transition temperature, and typically 1.3 times, on 20 its λ was typically 1.5 times the value inferred from experiment, and a few metals that hardly superconduct, or don't, got transitions of up to 12 K."}, "notes": ["The mesh of phonons stands for a supercell 12 Å wide. The electrons' smearing of 0.4 eV, with which the phonons were calculated, can hide a weak charge-density wave. For the sums over the Fermi surface, the phonons and their coupling were interpolated onto a much denser mesh.", "A transition temperature of zero means that none was found down to 0.1 K.", "The remaining notes are on the crystal's structure and ground state.", "A crystal with this formula and space group has been made, but this one began from another, predicted structure, and needn't have the same arrangement of atoms."], "caution": "Some of these results are doubtful; see the notes after them.", "values": {"electron_phonon_coupling_lambda": 0.15, "lambda_by_the_element_that_moves": {"Ti": 0.04, "Al": 0.11}, "three_lowest_branches_share_of_lambda_percent": 13, "most_strongly_coupled_share_of_the_zone_that_gives_half_of_lambda_percent": 40, "superconducting_temperature_K": 0.0, "superconducting_temperature_at_other_mu_star_K": {"0.10": 0, "0.16": 0}, "superconducting_temperature_anisotropic_K": 0.0, "sommerfeld_coefficient_with_phonon_enhancement_mJ_per_K2_per_mol_of_formula_units": 3.4, "states_of_both_spins_at_fermi_level_per_eV_per_atom": 0.31, "plasma_energy_eV": 4.0, "root_mean_square_fermi_speed_1e6_m_per_s": 0.54, "coupling_weighted_logarithmic_mean_phonon_energy_meV": 31, "coupling_weighted_root_mean_square_phonon_energy_meV": 34, "lambda_times_mean_square_phonon_energy_meV2": 180, "phonon_energy_below_which_half_of_lambda_lies_meV": 32, "highest_phonon_energy_meV": 50}, "structure": {"cell": {"a": 3.876, "c": 16.557}, "sites": [["Ti", "4e", 0, 0, 0.1192], ["Al", "4c", 0, 0.5, 0], ["Al", "4d", 0, 0.5, 0.25], ["Al", "4e", 0, 0, 0.375]], "relaxed_in": "r²SCAN", "starting_structure": "a calculated one from the Alexandria database"}, "ground_state": {"method": "r²SCAN", "program": "dft", "energy_above_hull_meV_per_atom": 0, "magnetic_order": "none"}, "notes_on_the_results": {"notes": ["With an eighth of the points on the mesh for the Fermi surface, λ comes out within 1%. The full mesh's density of states is within 3% of the converged one. The phonons' own mesh wasn't refined. The phonons were calculated directly at none of the wavevectors that would double the primitive cell, so an instability there could be missed."]}, "run_times": {"this_property": ["r²SCAN single point, 2 runs (8 atoms): 5 s (72 k-points) and 8 s (675 k-points) on 4 vCPUs.", "r²SCAN relaxation (8 atoms, 400 k-points, 2 steps): 9 s on 4 vCPUs (Intel Xeon).", "r²SCAN DFPT electron–phonon coupling with its ground state, Boltzmann resistivity and Eliashberg equations (8 atoms, 243 k-points, 9-point q-mesh, 9,000-point fine k- and q-mesh): 20 min on 16 vCPUs (AMD EPYC).", "Together these used 5.3 vCPU-hours."]}}